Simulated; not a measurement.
{"formula": "KH2Te", "space_group": "Cmcm", "property": "band gap", "method": {"name": "HSE06, without phonons or spin–orbit coupling, but for the values that name the coupling", "program": "dft", "known_error": "In our tests HSE06 closed several narrow gaps, of up to 0.3 eV, and an optical one of 0.75 eV. A zero can also be false where the real crystal has a lower symmetry."}, "notes": ["The calculation keeps the crystal's symmetry, so it could miss a gap that needs orbitals or charges to order, or atoms to pair."], "caution": "The crystal's structure or ground state is in some doubt; see the notes after the results.", "values": {"band_gap_eV": 0.0, "band_gap_with_spin_orbit_eV": 0.0}, "structure": {"cell": {"a": 5.36, "b": 12.183, "c": 5.78}, "sites": [["K", "4c", 0, 0.1319, 0.25], ["H", "8f", 0, 0.2688, 0.6854], ["Te", "4c", 0, 0.4548, 0.25]], "relaxed_in": "r²SCAN", "starting_structure": "a calculated one from the Alexandria database"}, "ground_state": {"method": "r²SCAN", "program": "dft", "energy_above_hull_meV_per_atom": 81, "band_gap_eV": 0.0, "band_gap_with_spin_orbit_eV": 0.0, "magnetic_order": "none"}, "notes_on_the_results": {"notes": ["The valence and conduction bands overlap, by at least 0.18 eV.", "When HSE06 is made self-consistent with spin–orbit coupling, any gap is still under 0.05 eV.", "The remaining notes are on the crystal's structure and ground state.", "The ground state's bands, in r²SCAN, touch or overlap only slightly, and that functional can close a real gap."]}, "run_times": {"this_property": ["HSE06 single point with band energies (8 atoms, 90 k-points, bands at 5 k-points): 11 s on 16 vCPUs (Intel Xeon).", "HSE06+SOC single point with band energies (8 atoms, 90 k-points, bands at 2 k-points): 2.2 min on 16 vCPUs (Intel Xeon).", "Together these used 38 vCPU-minutes."]}}